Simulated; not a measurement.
{"formula": "MgAg4Zn2Ga2", "space_group": "C2/m", "property": "electric field gradients and quadrupole couplings", "method": {"name": "r²SCAN", "program": "dft", "known_error": "In our tests on 74 crystals, 83 quadrupole couplings of various elements lay typically 10% from the measured ones, and within 25% four times in five, though small ones can be far off."}, "notes": ["The gradients are for atoms at rest. Vzz is the tensor's principal value of largest size. A coupling is the size of eQVzz/h, for the isotope's tabulated quadrupole moment Q (Stone, IAEA, INDC(NDS)-0833, 2021). A site's number counts its element's sites in the structure's order."], "caution": "Some of these results are doubtful; see the notes after them.", "values": {"sites": {"Mg": {"Vzz_1e21_V_per_m2": 0.67, "asymmetry": 0.83, "isotope": "25Mg", "quadrupole_coupling_size_MHz": 3.22, "highest_NQR_line_MHz": 0.877}, "Ag1": {"Vzz_1e21_V_per_m2": 1.74, "asymmetry": 0.82}, "Ag2": {"Vzz_1e21_V_per_m2": -1.01, "asymmetry": 0.34}, "Zn": {"Vzz_1e21_V_per_m2": -1.27, "asymmetry": 0.72, "isotope": "67Zn", "quadrupole_coupling_size_MHz": 3.74, "highest_NQR_line_MHz": 1.04}, "Ga": {"Vzz_1e21_V_per_m2": 2.68, "asymmetry": 0.25, "Vzz_axis": "at 90° to its shortest bond (to Ga)", "isotope": "69Ga", "quadrupole_coupling_size_MHz": 11.1, "highest_NQR_line_MHz": 5.59}}}, "structure": {"cell": {"a": 11.875, "b": 4.041, "c": 6.506, "beta": 107.79}, "sites": [["Mg", "2a", 0, 0, 0], ["Ag", "4i", 0.2256, 0, 0.3323], ["Ag", "4i", 0.4553, 0, 0.6817], ["Zn", "4i", 0.1087, 0, 0.6417], ["Ga", "4i", 0.3237, 0, -0.0039]], "relaxed_in": "r²SCAN", "starting_structure": "a calculated one from the Alexandria database"}, "ground_state": {"method": "r²SCAN", "program": "dft", "energy_above_hull_meV_per_atom": 52, "magnetic_order": "none"}, "notes_on_the_results": {"notes": ["At Ga, a coarser mesh of k-points changes the gradient by 5%.", "By Löwdin's projections, Ga's p orbital along the axis of Vzz holds 1.02 electrons, and the two across it 0.94 each on average. These counts move charge from anions to cations, so they compare only between sites with like neighbours, and to about 0.03 electron. In our tests an imbalance of under 0.2 electron followed the gradient poorly.", "At Mg, Ag1, Ag2 and Zn, a coarser mesh of k-points may change the gradient by up to a quarter, or by 0.04 × 10²¹ V/m² where it is small.", "Where the asymmetry is near 1, Vzz's sign and axis say little.", "The remaining notes are on the crystal's structure and ground state.", "The crystal's relaxation moved far from the starting structure."]}, "run_times": {"this_property": ["r²SCAN single point with electric field gradients, 2 runs (9 atoms): 25 s (1,280 k-points) and 49 s (2,640 k-points) on 16 vCPUs (AMD EPYC).", "r²SCAN single point (9 atoms, 672 k-points): 19 s on 16 vCPUs (AMD EPYC).", "Together these used 25 vCPU-minutes."]}}